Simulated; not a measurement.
{"material": "PtTe₂ on PtS₂", "family": "stacked monolayers of transition-metal dichalcogenides", "design": {"first": "PtS2", "second": "PtTe2"}, "what": "The band offsets of one monolayer on another. The barrier for an electron is the second sheet's conduction edge less the first's, and for a hole the first's valence edge less the second's. Where a sheet's two faces are of different elements, the one named last faces the other sheet. A polar sheet's free structure may be given either way up. No sheet's stability was tested. Structures are Cartesian, in Å.", "method": "Each free sheet is relaxed in r²SCAN+rVV10 within its structure type, after a rough relaxation in PBEsol. Its band edges against the vacuum are HSE06's, with r²SCAN's shift by spin–orbit coupling. A slightly strained common cell, relaxed in r²SCAN+rVV10, adds the dipole that joining makes. It stands for a twisted or incommensurate stack, on which the spacing and binding depend. The sheets' mixing of states and screening of each other are left out, as are excitons, and an alloy is one ordered cell. All is in VASP, without spin polarisation.", "check_against_measurements": {"summary": "Five measured barriers for electrons, all between dichalcogenides of Mo, W or Pt, were missed by 0.07 eV on average, and the difference between two that share a sheet by 0.13 eV, against 0.29 for predicting no change. Three are differences of excitons' energies that neglect their binding, so are probably too small (Baranowski 2017, Catanzaro 2023, Zhao 2024), one is converted from a valence offset (Li 2021, with Goryca 2019's gaps), and the only one from tunnelling spectra was missed by 0.26 eV (Zhang 2025). No polar sheet, no sheet of Zr, Hf or Pd, and no gap or binding energy was checked.", "properties": {"barrier for electrons": {"bar": "missed, with only five measured junctions and four independent changes, where it asks for six of each (their error in a change was 0.13 eV, against 0.29 for predicting none)", "least_change_taken_as_resolved": "0.3 eV"}}, "failed": {"barrier for holes": "an error in a change of 1.12 eV, against a bar of 0.35 and 1.07 for predicting no change, mostly through three doubtful measurements among nine"}}, "caution": "Some of these results are doubtful; see the notes after them.", "first": {"name": "PtS2", "formula": "PtS2", "structure_type": "octahedra, like CdI₂", "edges_against_the_facing_vacuum_eV": {"r2SCAN": {"valence": -6.638, "conduction": -4.574}, "HSE06": {"valence": -7.033, "conduction": -4.344}, "HSE06_with_spin_orbit_shift": {"valence": -6.944, "conduction": -4.323}}, "edges_in_this_cell's_zone": ["0.49 Å⁻¹ from Γ", "0.46 Å⁻¹ from Γ"], "gap_eV": 2.621, "least_direct_gap_eV": 2.742, "vacuum_rise_from_far_to_facing_side_eV": -0.0, "before_relaxing": {"symbols": ["S", "Pt", "S"], "cell": [[3.4463, 0.0, 0.0], [-1.72315, 2.984583, 0.0], [0.0, 0.0, 16.719636]], "positions": [[-0.0, 1.989722, 7.0], [0.0, 0.0, 8.359818], [1.72315, 0.994861, 9.719636]]}, "relaxed": {"symbols": ["S", "Pt", "S"], "cell": [[3.526141, 0.0, 0.0], [-1.76307, 3.053728, 0.0], [0.0, 0.0, 16.491463]], "positions": [[-0.0, 2.035818, 7.0], [-0.0, 0.0, 8.245732], [1.76307, 1.017909, 9.491463]]}}, "second": {"name": "PtTe2", "formula": "PtTe2", "structure_type": "octahedra, like CdI₂", "edges_against_the_facing_vacuum_eV": {"r2SCAN": {"valence": -4.886, "conduction": -4.085}, "HSE06": {"valence": -4.987, "conduction": -3.945}, "HSE06_with_spin_orbit_shift": {"valence": -4.587, "conduction": -3.94}}, "edges_in_this_cell's_zone": ["Γ", "0.79 Å⁻¹ from Γ"], "gap_eV": 0.646, "least_direct_gap_eV": 1.376, "vacuum_rise_from_far_to_facing_side_eV": 0.0, "before_relaxing": {"symbols": ["Te", "Pt", "Te"], "cell": [[3.9182, 0.0, 0.0], [-1.9591, 3.393261, 0.0], [0.0, 0.0, 17.092035]], "positions": [[0.0, 2.262174, 7.0], [0.0, 0.0, 8.546017], [1.9591, 1.131087, 10.092035]]}, "relaxed": {"symbols": ["Te", "Pt", "Te"], "cell": [[3.96068, 0.0, 0.0], [-1.98034, 3.43005, 0.0], [0.0, 0.0, 16.809308]], "positions": [[-0.0, 2.2867, 7.0], [-0.0, 0.0, 8.404654], [1.98034, 1.14335, 9.809308]]}}, "alignment": "type II, with electrons in PtS₂ and holes in PtTe₂, 0.46 eV apart", "barriers_from_first_into_second_eV": {"electron": 0.186, "hole": -2.16}, "stack": {"principal_strains": [[-0.0135, -0.0135], [0.0141, 0.0141]], "spacing_A": 3.545, "rigid_binding_meV_per_A2": 14.77, "rise_of_second_sheet_by_the_dipole_eV": -0.197, "before_relaxing": {"symbols": ["S", "Pt", "S", "S", "Pt", "S", "S", "Pt", "S", "S", "Pt", "S", "Te", "Pt", "Te", "Te", "Pt", "Te", "Te", "Pt", "Te"], "cell": [[6.956854, 0.0, 0.0], [-3.478426, 6.024813, 0.0], [0.0, 0.0, 22.792771]], "positions": [[-0.0, 2.00827, 7.0], [0.0, 0.0, 8.245732], [1.739213, 1.004135, 9.491463], [-1.739213, 5.020677, 7.0], [-1.739213, 3.012407, 8.245732], [-0.0, 4.016542, 9.491463], [3.478427, 2.00827, 7.0], [3.478427, 0.0, 8.245732], [5.21764, 1.004135, 9.491463], [1.739214, 5.020677, 7.0], [1.739214, 3.012407, 8.245732], [3.478427, 4.016542, 9.491463], [2.628951, 0.17, 15.792771], [3.788427, 2.178271, 14.388117], [1.469476, 2.178271, 12.983463], [-0.849475, 2.178271, 15.792771], [0.310001, 4.186542, 14.388117], [-2.008951, 4.186542, 12.983463], [2.628952, 4.186542, 15.792771], [0.31, 0.17, 14.388117], [4.947903, 0.17, 12.983463]]}, "relaxed": {"symbols": ["S", "Pt", "S", "S", "Pt", "S", "S", "Pt", "S", "S", "Pt", "S", "Te", "Pt", "Te", "Te", "Pt", "Te", "Te", "Pt", "Te"], "cell": [[6.956854, 0.0, 0.0], [-3.478426, 6.024813, 0.0], [0.0, 0.0, 22.85165]], "positions": [[-0.002561, 2.006435, 7.000349], [-0.000188, -0.000716, 8.276087], [1.741926, 0.997749, 9.546395], [-1.739105, 5.024985, 7.0], [-1.738817, 3.015002, 8.27508], [0.002642, 4.016085, 9.555858], [3.479506, 2.00818, 7.000755], [3.479255, -0.000972, 8.275431], [5.219292, 1.013645, 9.541312], [1.74074, 5.018726, 7.000347], [1.738423, 3.01142, 8.276006], [3.471173, 4.013825, 9.550673], [2.628637, 0.172169, 15.851219], [3.78783, 2.178616, 14.468167], [1.466109, 2.18677, 13.092713], [-0.850589, 2.176364, 15.85165], [0.30988, 4.186416, 14.477187], [-2.001904, 4.18763, 13.089399], [2.630922, 4.186445, 15.850307], [0.310341, 0.169916, 14.467673], [4.943907, 0.159812, 13.097366]]}}, "notes_on_the_results": {"warnings": ["One barrier is too near zero for this method to settle the type of alignment."]}, "run_times": ["r²SCAN+rVV10 relaxation of a free sheet in VASP, on 9×9 k-points (3 atoms): 196 s on 16 vCPUs (Intel Xeon).", "r²SCAN and HSE06 bands of a free sheet in VASP, on 18×18 k-points (3 atoms): 285 s on 16 vCPUs (AMD EPYC).", "r²SCAN bands of a free sheet with spin–orbit coupling in VASP, on 36×36 k-points (3 atoms): 313 s on 16 vCPUs (AMD EPYC).", "r²SCAN+rVV10 relaxation of a free sheet in VASP, on 8×8 k-points (3 atoms): 242 s on 16 vCPUs (AMD EPYC).", "r²SCAN and HSE06 bands of a free sheet in VASP, on 12×12 k-points (3 atoms): 158 s on 16 vCPUs (Intel Xeon).", "r²SCAN bands of a free sheet with spin–orbit coupling in VASP, on 24×24 k-points (3 atoms): 163 s on 16 vCPUs (Intel Xeon).", "r²SCAN+rVV10 search for the stack's spacing in VASP, on 3×3 k-points (21 atoms): 570 s on 16 vCPUs (Intel Xeon).", "r²SCAN+rVV10 relaxation of the stack in VASP, on 3×3 k-points (21 atoms): 427 s on 16 vCPUs (Intel Xeon).", "r²SCAN+rVV10 energy and dipole of the stack in VASP, on 3×3 k-points (21 atoms): 160 s on 16 vCPUs (Intel Xeon).", "r²SCAN+rVV10 energy and dipole of the stack's lower sheet in VASP, on 3×3 k-points (12 atoms): 132 s on 16 vCPUs (AMD EPYC).", "r²SCAN+rVV10 energy and dipole of the stack's upper sheet in VASP, on 3×3 k-points (9 atoms): 105 s on 16 vCPUs (Intel Xeon)."]}